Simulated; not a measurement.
{"formula": "Y6Rh2C", "space_group": "P2_1/c", "property": "orbital make-up of the electronic states", "method": {"name": "r²SCAN, with Löwdin's projections of the states", "program": "our DFT code", "known_error": "In our tests on 61 crystals, our DFT code and VASP agreed within 0.05 eV on a centre and 1 point on a share nine times in ten, but another choice of orbitals often changes a share by 10 to 60% of itself, and typically moves a centre by 0.1 eV, or by 0.3 for an early metal's d and 0.7 for a metal's p."}, "notes": ["Our DFT code projects the states on free atoms' orbitals, made orthogonal by Löwdin's method, and our own script averages over energy, so counts and shares are approximate.", "A shell's centre is the mean energy of the middle 80% of its filled states, over all its element's atoms, and its marks are the means around their 10% and 90% points. Its count includes its share of the bonds, so a formally empty shell has one too.", "Energies are from the Fermi level, and states are counted down to −12 eV, or −17 for Y 4d and C 2p. A shell may have gaps between its marks, so its centre is a mean and needn't be a level. Weight in a distant band can pull a mark far out, and the centre too.", "Densities of states are of both spins, and are converged to about 5%, except beside narrow peaks and in dips. Those at the Fermi level are averaged over about 0.1 eV, so beside a steep edge they take in its tail.", "The rest of the states lies in shells that aren't named, such as most elements' outer s, or in no orbital, as between the atoms. Most metals' empty p shells aren't projected on, so their neighbours' counts and shares take in part of that weight.", "The d shell of Y is wide enough to take in part of the neighbours' states, so its weight in the filled states and at the Fermi level can be too high."], "structure": {"cell": {"a": 6.552, "b": 7.068, "c": 11.397, "beta": 124.01}, "sites": [["Y", "4e", 0.1258, 0.0457, 0.2435], ["Y", "4e", 0.2347, 0.6969, 0.0629], ["Y", "4e", 0.368, 0.1727, 0.0588], ["Rh", "4e", 0.2883, 0.0913, 0.7552], ["C", "2a", 0, 0, 0]], "relaxed_in": "r²SCAN", "starting_structure": "a calculated one from the Alexandria database"}, "values": {"filled_shells": {"Y 4d": {"electrons_per_atom": 1.9, "centre_eV": -1.83, "lower_mark_eV": -3.8, "upper_mark_eV": -0.3}, "Rh 4d": {"electrons_per_atom": 8.4, "centre_eV": -2.51, "lower_mark_eV": -3.1, "upper_mark_eV": -1.9}, "C 2p": {"electrons_per_atom": 3.4, "centre_eV": -2.15, "lower_mark_eV": -3.3, "upper_mark_eV": -0.8}}, "states_at_the_fermi_level_per_eV_per_atom": 0.65, "mean_states_per_eV_per_atom_in_ranges_from_the_fermi_level": {"−1.5 to 0 eV": 0.57, "−0.3 to 0 eV": 0.71, "0 to 0.3 eV": 0.86, "0 to 1.5 eV": 0.84}, "shares_at_the_fermi_level_percent": {"Y 4d": 71, "Rh 4d": 8, "C 2p": 3, "the rest": 18}, "states_at_the_fermi_level_per_eV_per_atom_of_its_element": {"Y 4d": 0.69, "Rh 4d": 0.23, "C 2p": 0.15}}, "ground_state": {"method": "r²SCAN", "program": "our DFT code", "energy_above_hull_meV_per_atom": 23, "magnetic_order": "none"}, "notes_on_the_results": {"notes": ["Within 1.5 eV of the Fermi level the density of states, per eV and atom and averaged over about 0.1 eV, is highest (1.06) at the upper end of that range. Within 1.5 eV of the Fermi level it is lowest (0.26) at the lower end of that range."]}, "run_times": {"this_property": ["Our DFT code, r²SCAN single point with density of states (18 atoms, 120 k-points, 700-point k-mesh for the density of states): 79 s on 16 vCPUs (AMD EPYC)."]}}